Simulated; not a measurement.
{"molecule": "MoFCl3", "what": "The cross section and rate for the ionisation of trichlorofluoromolybdenum by electrons, with its polarisability, in the gas", "formula": "Cl3FMo", "about": "Each species is calculated as one molecule in vacuum, in its lowest form found. Molecules are chosen to fill series, and some have never been made.", "series": ["The ions of MFCl3, in the gas", "The ions of MoCl3X, in the gas", "The ions of MoFₙCl3, in the gas", "The ions of MoF₄₋ₙClₙ, in the gas", "The ions of MoFClₙ, in the gas"], "method": {"structure": "The lowest form found of the neutral, a triplet, from starts that the learned potential OrbMol-v2 proposed. It was relaxed in ωB97X-D3(BJ), in PySCF.", "cross_section": "The binary-encounter-Bethe (BEB) model of Kim and Rudd (Phys. Rev. A 50, 3954), a formula with no fitted constant, on the binding and kinetic energies of Hartree–Fock orbitals from PySCF 2.15.1. Those are in def2-TZVP. The level with the largest share (82%) of the orbital that ωB97X-D3(BJ)'s ion lacks is moved to ωB97M-V's vertical ionisation energy, as is any that lies above that, and the others keep Hartree–Fock's energies, which are often too deep. The rates depend strongly on those levels, so they're rougher than the peak. It's the total over all the ions that a collision gives, but leaves out excitation followed by autoionisation. Orbitals of like energies are listed together. Atoms beyond Ne have that basis uncontracted, and SBKJC core potentials, after Huo and Kim (Chem. Phys. Lett. 319, 576). Ionisation from those cores is left out.", "on_G₀W₀'s_levels": "The same sum, on ωB97X-D3(BJ)'s orbitals in that basis, with their binding energies from PySCF's G₀W₀ (density-fitted, by analytic continuation), and with no level moved. Each estimates a band of the photoelectron spectrum, without spin–orbit coupling, though beyond about 20 eV a real band often breaks up into satellites. Levels that DFT puts deeper than 40 eV only keep DFT's energies, and are marked so. A level's make-up is Löwdin's, in the free atoms' orbitals. Each spin has levels of its own, which only roughly stand for the ion's multiplets.", "dipole_and_polarisability": "ωB97M-V without its VV10 term, in PySCF, with all electrons in x2c-TZVPPall and diffuse functions. The polarisability is the electronic part alone, from the dipole in small static fields."}, "checks_against_measurements": ["On 1 measured peak cross section of a transition metal's compound, BEB on Hartree–Fock's levels is off by 0.30 Å² (2.0%), but that is too few to judge. BEB on G₀W₀'s levels is off by 9.7%.", "The rates, and the cross sections away from the peak, aren't checked.", "On 23 measured first photoelectron bands of transition metals' compounds (mostly closed shells), G₀W₀ is off by a mean of 0.25 eV (2.6%) and at most 0.7 eV, which passes the limit of 5% that was set beforehand. Their deeper levels aren't checked.", "On 16 measured polarisabilities (of hydrides, halides, three metallocenes and OsO4), ωB97M-V is off by a mean of 0.31 Å³ (3.6%), which passes the limit of 6% that was set beforehand, as do its trends. It had no case like this one, so this counts as unchecked."], "vertical_ionisation_energy_eV": {"ωB97M-V": 9.34, "PBE0-D3(BJ)": 9.18, "r²SCAN-D4": 8.87, "B2GP-PLYP-D3(BJ)": 8.93, "CCSD(T)": 9.09}, "Hartree–Fock_orbitals_[binding_eV,kinetic_eV,electrons]": [[11.8, 44.5, 2, "moved to the ionisation energy"], [12.8, 24.2, 1], [13.2, 24.2, 3], [13.6, 24.7, 2], [14.2, 22.9, 4], [15.1, 29.6, 2], [15.2, 24.9, 2], [15.2, 33.3, 2], [16.4, 46.6, 2], [18.4, 78.0, 2], [19.3, 77.0, 4], [30.0, 16.0, 6], [42.8, 106.5, 2], [53.0, 50.7, 3], [56.9, 50.4, 3], [84.8, 33.2, 1], [87.9, 32.9, 1], [716.0, 1013.4, 2]], "BEB_cross_section_Å²": {"10 eV": 0.0822, "12 eV": 0.343, "15 eV": 1.21, "20 eV": 4.25, "30 eV": 8.65, "50 eV": 12.4, "70 eV": 13.4, "100 eV": 13.2, "200 eV": 10.7, "500 eV": 6.42, "1000 eV": 3.92}, "its_peak": {"eV": 79, "Å²": 13.5}, "BEB_rate_coefficient_for_Maxwellian_electrons_m³_per_s": {"kT = 2 eV": {"value": 2.3e-16, "with_the_methods'_highest_and_lowest_ionisation_energies": [2.3e-16, 2.8e-16]}, "kT = 3 eV": {"value": 2e-15, "with_the_methods'_highest_and_lowest_ionisation_energies": [2e-15, 2.3e-15]}, "kT = 5 eV": {"value": 1.5e-14, "with_the_methods'_highest_and_lowest_ionisation_energies": [1.5e-14, 1.6e-14]}, "kT = 10 eV": {"value": 8.5e-14, "with_the_methods'_highest_and_lowest_ionisation_energies": [8.5e-14, 8.7e-14]}}, "on_G₀W₀'s_levels": {"G₀W₀_levels_[binding_eV,kinetic_eV,electrons,make-up]": [[9.4, 53.6, 2, "49% Mo 4d, 44% Cl 3p"], [11.9, 24.5, 1, "100% Cl 3p"], [12.2, 25.1, 3, "97% Cl 3p"], [12.5, 25.8, 2, "95% Cl 3p"], [13.1, 25.3, 4, "87% Cl 3p"], [13.7, 36.9, 2, "68% Cl 3p"], [13.9, 31.9, 2, "72% Cl 3p, 20% Mo 4d"], [14.0, 25.3, 2, "85% Cl 3p"], [14.2, 32.1, 2, "58% Cl 3p, 38% Mo 4d"], [15.8, 75.0, 2, "82% F 2p"], [16.3, 72.4, 2, "74% F 2p, 21% Mo 4d"], [16.7, 81.7, 2, "80% F 2p"], [25.3, 16.2, 6, "91% Cl 3s"], [36.4, 108.4, 2, "90% F 2s"], [47.7, 50.2, 3, "97% Mo 4p", "DFT's"], [49.3, 50.2, 3, "97% Mo 4p", "DFT's"], [75.6, 33.2, 2, "98% Mo 4s", "DFT's"], [674.6, 1012.9, 2, "100% F 1s", "DFT's"]], "BEB_cross_section_Å²": {"10 eV": 0.0612, "12 eV": 0.292, "15 eV": 1.89, "20 eV": 5.63, "30 eV": 10.7, "50 eV": 14.7, "70 eV": 15.7, "100 eV": 15.3, "200 eV": 12.3, "500 eV": 7.26, "1000 eV": 4.42}, "its_peak": {"eV": 76, "Å²": 15.7}, "BEB_rate_coefficient_for_Maxwellian_electrons_m³_per_s": {"kT = 2 eV": 2.9e-16, "kT = 3 eV": 2.7e-15, "kT = 5 eV": 1.9e-14, "kT = 10 eV": 1.1e-13}, "agreement": "Its first level, at 9.42 eV, is 1% above ωB97M-V's vertical ionisation energy without its spin–orbit shift. Its peak is 16% above that on Hartree–Fock's levels, and its rate at kT = 3 eV is 31% above theirs."}, "in_ωB97M-V": {"dipole_moment_D": 0.18, "mean_polarisability_Å³": 12.7}, "atoms_in_ωB97X-D3(BJ)_Å": "Mo 0.000 0.000 0.000; F 0.795 -1.358 -0.938; Cl 1.059 1.945 -0.247; Cl -0.066 -0.396 2.192; Cl -2.108 0.358 -0.627", "run_times": ["ωB97X-D3(BJ) relaxations of a neutral species, with its vibrations, and its single points in four functionals and with spin–orbit coupling, and its ions at that structure, its Hartree–Fock orbitals and its dipole in small fields, in PySCF (5 atoms): 1,324 s on 4 vCPUs (AMD EPYC).", "ωB97X-D3(BJ) single points of a neutral and its cation, with the neutral's Hartree–Fock orbitals and G0W0 levels, in PySCF (5 atoms): 159 s on 4 vCPUs (Intel Xeon)."]}